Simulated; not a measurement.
{"formula": "Ba3Pt2As4", "space_group": "C2/m", "property": "Bader charges", "method": {"name": "r²SCAN+rVV10, with Bader's analysis of the density", "program": "our DFT code", "known_error": "In our tests on over 100 crystals, our DFT code's and VASP's mean charges of an element differed by 0.01 e in the median, and by about 0.3 e at most, in perchlorates, where our DFT code's match a calculation with all the electrons."}, "notes": ["A Bader charge is not an oxidation state: in a salt it's usually smaller, and in an alloy it also counts how the atoms share the space.", "Our own script averages the atoms' charges, and gives any maximum of the density on a bond between two like atoms of a non-metal or metalloid to those atoms.", "Electrons between the atoms, as in an electride, count as an atom's unless the density has a maximum there.", "The values leave out spin–orbit coupling."], "values": {"mean_charges_e": {"Ba": 1.32, "Pt": -0.87, "As": -0.55}, "mean_basin_volumes_Å3": {"Ba": 26.1, "Pt": 27.2, "As": 25.5}}, "structure": {"cell": {"a": 12.065, "b": 4.421, "c": 8.847, "beta": 95.14}, "sites": [["Ba", "2a", 0, 0, 0], ["Ba", "4i", 0.3342, 0, 0.3345], ["Pt", "4i", 0.3838, 0, 0.7116], ["As", "4i", 0.0491, 0, 0.3736], ["As", "4i", 0.2926, 0, 0.9468]], "relaxed_in": "r²SCAN+rVV10", "starting_structure": "a calculated one from the Alexandria database"}, "ground_state": {"method": "r²SCAN+rVV10", "program": "our DFT code", "energy_above_hull_meV_per_atom": 20, "magnetic_order": "none"}, "run_times": {"this_property": ["Our DFT code, r²SCAN+rVV10 single point with Bader charges (9 atoms, 384 k-points): 21 s on 16 vCPUs (AMD EPYC)."]}}